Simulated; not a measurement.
{"formula": "NiPdAs4", "space_group": "P2_1/c", "property": "electric field gradients and quadrupole couplings", "method": {"name": "r²SCAN", "program": "our DFT code", "known_error": "In our tests on 74 crystals, 83 quadrupole couplings of various elements lay typically 10% from the measured ones, and within 25% four times in five, though small ones can be far off."}, "notes": ["The gradients are for atoms at rest. Vzz is the tensor's principal value of largest size. A coupling is the size of eQVzz/h, for the isotope's tabulated quadrupole moment Q (Stone, IAEA, INDC(NDS)-0833, 2021). A site's number counts its element's sites in the structure's order.", "The gradient at Ni is less sure than the known error says. In our repeats of gradients over 0.3 × 10²¹ V/m² that passed our other checks, our DFT code's and VASP's sizes differed by over a quarter at 17 of 48 sites of Ni and 12 of 44 of Ir, against 4% of all others."], "caution": "Some of these results are doubtful; see the notes after them.", "structure": {"cell": {"a": 5.894, "b": 5.893, "c": 5.893, "beta": 90.22}, "sites": [["Ni", "2a", 0, 0, 0], ["Pd", "2d", 0.5, 0, 0.5], ["As", "4e", 0.1103, 0.1246, 0.6243], ["As", "4e", 0.3714, 0.6125, 0.6122]], "relaxed_in": "r²SCAN", "starting_structure": "a calculated one from the Alexandria database"}, "values": {"sites": {"Ni": {"Vzz_1e21_V_per_m2": -2.42, "asymmetry": 0.26, "isotope": "61Ni", "quadrupole_coupling_size_MHz": 9.5, "highest_NQR_line_MHz": 4.8}, "Pd": {"Vzz_1e21_V_per_m2": null}, "As1": {"Vzz_1e21_V_per_m2": 5.34, "asymmetry": 0.3, "Vzz_axis": "towards a neighbouring As", "isotope": "75As", "quadrupole_coupling_size_MHz": 40.1, "highest_NQR_line_MHz": 20.4}, "As2": {"Vzz_1e21_V_per_m2": 6.21, "asymmetry": 0.34, "Vzz_axis": "towards a neighbouring As", "isotope": "75As", "quadrupole_coupling_size_MHz": 46.7, "highest_NQR_line_MHz": 23.8}}}, "ground_state": {"method": "r²SCAN", "program": "our DFT code", "energy_above_hull_meV_per_atom": 20, "magnetic_order": "none"}, "notes_on_the_results": {"notes": ["In 10²¹ V/m², Vzz comes out as −2.43 (asymmetry 0.60) at Pd. That isn't given as a value, since it's what is left of large parts that cancel, on which our codes have disagreed.", "By Löwdin's projections, As1's p orbital along the axis of Vzz holds 1.02 electrons, and the two across it 1.20 each on average; As2's p orbital along the axis of Vzz holds 1.01 electrons, and the two across it 1.21 each on average. These counts move charge from anions to cations, so they compare only between sites with like neighbours, and to about 0.03 electron. In our tests an imbalance of under 0.2 electron followed the gradient poorly.", "At Ni, a coarser mesh of k-points may change the gradient by up to a quarter, or by 0.04 × 10²¹ V/m² where it is small."]}, "run_times": {"this_property": ["Our DFT code, r²SCAN single point with electric field gradients, 2 runs (12 atoms): 18 s (420 k-points) and 28 s (896 k-points) on 16 vCPUs (AMD EPYC).", "Our DFT code, r²SCAN single point (12 atoms, 420 k-points): 26 s on 16 vCPUs (AMD EPYC).", "Together these used 19 vCPU-minutes."]}}